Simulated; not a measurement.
{"what": "The passage of one Sr atom through graphene with a divacancy whose 4 rim atoms are replaced by N.", "series": ["Metals through graphene with a divacancy whose 4 rim atoms are replaced by N (the metal changes)", "Sr through openings in graphene (the opening changes)"], "method": "Plane-wave PAW DFT in our DFT code, with a smooth cutoff about 510 eV, Gaussian smearing of 0.05 eV, a dipole correction and a search for lower electronic states at each minimum and top. Structures, and every value that names no other method, are from r²SCAN+rVV10 on a shifted 2×2 k-mesh, at its own lattice constant. The values of HSE06+rVV10, rev-vdW-DF2, RPBE are single points at those structures, and not their own minima or saddles. HSE06's rVV10 has our DFT code's own fitted damping. RPBE has no dispersion. Each value under energies includes the change that r²SCAN+rVV10 gave on a shifted 4×4 k-mesh. The periodic cell is neutral, with one guest, and the sheet free-standing, with no substrate, metal film or field. Energies are static, with no zero-point or thermal terms, and with collinear spin and no spin–orbit coupling.", "search": "The learned potential PET-MAD-S 1.6 proposed the structures: it dropped the atom on up to ten spots of each face (or of one, where they're alike) and put it at 16 random places in the sheet, all within 2.5 Å of the defect's middle, and relaxed 15 ways through, of which 1 had its minima relaxed in DFT. The minima and tops given here were then relaxed in r²SCAN+rVV10, with every atom free and the cell fixed, the tops by a climbing elastic band. The atom was also dropped into the widest channel in r²SCAN+rVV10 itself. The path is the lowest over all those hops, which may be joined through copies by symmetry. Hops that looked far lower than the highest weren't climbed. No path was tried on which the atom stays behind in place of one of the sheet's, so a lower route may exist.", "lab_check": "The barriers are unchecked, as we found no measured one for a metal's passage through a known opening. Against related measurements, mostly on supported sheets or bulk crystals, r²SCAN+rVV10 missed two of our marks. Taking a top under the free atom's energy plus 0.3 eV as passable, it gave 4 of 5 reported outcomes (3 of them inferred with DFT's help), but not the only one that was blocked, Au at bilayer silica. For K on graphene it gave a binding 46% (0.46 eV) stronger, and a height just over 7% lower, than those on graphite, against marks of 25% and 7%. It met our marks on 6 bond lengths in graphene's holes (1.2% off on average; 4 are EXAFS fits of N-doped carbon powders) and on adatoms' sites and magnetism (5 of 6 right, but not Co's site).", "known_errors": "The search can miss a lower path or minimum. A second one, with other random starts and twice the effort, moved 5 of 58 random cases' barriers by over 0.1 eV: one down by 0.4 eV (53%), and four up by 8 to 14%. Another learned potential led DFT to a barrier over 0.1 eV lower in 2 of 27 (by 4 to 5%), and to such a deeper minimum in 1 of 28 (by 7% of its binding). Cells about twice as large moved 10 barriers by 0.05 eV on average (1.5% of their mean, but 45% of the smallest), and their binding energies by up to 7%, though the cases that depend most on the k-mesh weren't among them. In 4 cases VASP, on the same structures, differed by up to 0.02 eV in the barrier (at most 8%) and up to 0.13 eV in the binding energy (29% of that one).", "definitions": "A minimum counts if the guest has pulled none of the sheet's atoms from its place and lies within 3.3 Å of the defect's axis, or else only where no other was found. A landing is the lowest such one that an atom dropped from that side relaxed into, which can lie within the sheet, or at which the proposed paths stopped at over 0.5 Å from the middle on that side, if the way from there has the same top. A barrier is the path's top over that landing, so it leaves out the energy to get away again afterwards. The binding energy is the free atom's and the empty sheet's, less that of the deepest minimum that counts, which needn't lie on the path. A height is over the sheet's middle plane, as that lies about the atom. The solid metal is fcc Sr.", "empty_sheet": {"cell": "C66N4", "unstrained_lattice_constant_A": 2.455, "faces_are_alike": true, "widest_straight_channel_radius_to_the_nuclei_A": 1.92, "buckling_A": 0.3, "cell_moment_muB": {"r²SCAN+rVV10": 0.0, "HSE06+rVV10": 0.0, "rev-vdW-DF2": 0.0, "RPBE": 0.0}, "work_function_of_the_upper_face_eV": 4.51, "about": "This is the lowest form that was found from starts near the plain cut. One whose atoms have hopped to other sites could be lower.", "largest_move_as_the_opening_relaxed_A": 0.17}, "free_atom_moment_muB": {"r²SCAN+rVV10": 0.0, "HSE06+rVV10": 0.0, "rev-vdW-DF2": 0.0, "RPBE": 0.0}, "outcome": "In r²SCAN+rVV10 the opening holds the atom 4.8 eV more tightly than the perfect sheet does, so getting away costs more than passing.", "energies": {"barrier_from_above_eV": {"r²SCAN+rVV10": 3.8, "HSE06+rVV10": 3.81, "rev-vdW-DF2": 3.6, "RPBE": 3.5}, "binding_energy_eV": {"r²SCAN+rVV10": 6.09, "HSE06+rVV10": 5.81, "rev-vdW-DF2": 5.55, "RPBE": 4.79}, "top_over_the_free_atom_eV": {"r²SCAN+rVV10": -2.29, "HSE06+rVV10": -2.0, "rev-vdW-DF2": -1.96, "RPBE": -1.29}, "deepest_minimum_over_the_solid_metal_eV": {"r²SCAN+rVV10": -4.11}, "top_over_the_solid_metal_eV": {"r²SCAN+rVV10": -0.31}, "deepest_minimum_over_an_adatom_on_the_perfect_sheet_eV": {"r²SCAN+rVV10": -4.84, "HSE06+rVV10": -4.79, "rev-vdW-DF2": -4.62, "RPBE": -4.43}, "top_over_an_adatom_on_the_perfect_sheet_eV": {"r²SCAN+rVV10": -1.04, "HSE06+rVV10": -0.99, "rev-vdW-DF2": -1.03, "RPBE": -0.93}}, "agreement": {"barrier_from_above": "The 4 functionals span 0.31 eV (8% of r²SCAN+rVV10's value), and agree on the sign.", "binding_energy": "The 4 functionals span 1.30 eV (21% of r²SCAN+rVV10's value), and agree on the sign.", "top_over_the_free_atom": "The 4 functionals span 1.00 eV (44% of r²SCAN+rVV10's value), and agree on the sign."}, "rates": {"about": "log₁₀ of the passages a second of an atom at the upper landing, by Arrhenius's law with an assumed, and not calculated, attempt frequency of 10¹³ per second. It leaves out getting away on the far side, and the atom's leaving by easier ways.", "at_100_C": {"r²SCAN+rVV10": -38.3, "HSE06+rVV10": -38.5, "rev-vdW-DF2": -35.6, "RPBE": -34.3, "spread_in_decades": 4.2}, "at_400_C": {"r²SCAN+rVV10": -15.5, "HSE06+rVV10": -15.5, "rev-vdW-DF2": -14.0, "RPBE": -13.2, "spread_in_decades": 2.3}}, "landing_from_above": {"height_A": 1.51, "nearest_neighbours_A": {"N": [2.39, 2.39, 2.39, 2.39]}, "guest_hirshfeld_moment_muB": 0.0, "guest_bader_charge_e": 1.57, "largest_move_of_a_sheet_atom_A": 0.41, "cell_moment_muB": {"r²SCAN+rVV10": 0.0, "HSE06+rVV10": 0.0, "rev-vdW-DF2": 0.0, "RPBE": 0.0}, "work_function_of_the_upper_face_eV": 3.15}, "top_of_the_path": {"height_A": 0.0, "nearest_neighbours_A": {"N": [2.26, 2.26, 2.26, 2.26], "C": [2.73, 2.73, 2.73, 2.73]}, "guest_hirshfeld_moment_muB": 0.0, "guest_bader_charge_e": 1.59, "largest_move_of_a_sheet_atom_A": 0.74, "cell_moment_muB": {"r²SCAN+rVV10": 0.0, "HSE06+rVV10": 0.0, "rev-vdW-DF2": 0.0, "RPBE": 0.0}, "work_function_of_the_upper_face_eV": 4.15, "energy_of_bending_the_sheet_alone_eV": 2.75}, "path": {"about": "From above to below, in r²SCAN+rVV10, without the finer mesh. Energies count from the landing from above, and the images' include the smearing's entropy.", "steps": [{"minimum_eV": 0.0, "height_A": 1.51, "nearest_neighbours_A": {"N": [2.39, 2.39, 2.39, 2.39]}}, {"hop": "climbed", "top_eV": 3.81, "images_height_A": [1.51, 1.45, 1.28, 0.0, -1.25, -1.45, -1.51], "images_eV": [0.0, 0.14, 0.71, 3.81, 0.77, 0.15, 0.0], "images_cell_moment_muB": [0, 0, 0, 0, 0, 0, 0]}, {"minimum_eV": 0.0, "height_A": -1.51, "nearest_neighbours_A": {"N": [2.39, 2.39, 2.39, 2.39]}}], "crosses_this_far_from_the_axis_A": 0.0}, "structures": {"about": "Cartesian positions in Å, from r²SCAN+rVV10, of the guest and of 24 of the sheet's atoms about its way.", "cell": [[14.728, 0.0, 0.0], [-7.364, 12.755, 0.0], [0.0, 0.0, 14.0]], "empty": ["C -1.75 2.47 -0.07", "N -0.57 1.83 -0.15", "C -1.82 3.90 -0.04", "C 1.82 -3.90 0.04", "N 0.57 -1.83 0.15", "C 1.75 -2.47 0.06", "N 1.87 0.43 -0.15", "C 3.02 -0.27 -0.07", "C 0.58 2.49 -0.12", "C 1.87 1.75 -0.12", "C -0.60 4.62 -0.04", "C 0.62 3.91 -0.06", "C 2.99 -1.72 0.00", "C 4.29 0.38 -0.04", "C 3.08 2.50 -0.06", "C -4.29 -0.38 0.04", "C -4.30 -1.79 0.05", "C -3.08 -2.50 0.06", "C -3.02 0.27 0.06", "N -1.87 -0.43 0.15", "C -2.99 1.72 0.00", "C -0.62 -3.91 0.06", "C -1.87 -1.75 0.12", "C -0.58 -2.49 0.12"], "landing_from_above": ["Sr 0.01 0.01 1.67", "C -1.76 2.48 0.15", "N -0.56 1.86 0.26", "C -1.82 3.90 0.02", "C 1.82 -3.90 0.04", "N 0.56 -1.86 0.29", "C 1.76 -2.48 0.16", "N 1.89 0.45 0.26", "C 3.03 -0.28 0.15", "C 0.62 2.52 0.10", "C 1.88 1.80 0.10", "C -0.60 4.63 -0.03", "C 0.63 3.92 -0.04", "C 2.99 -1.73 0.16", "C 4.29 0.38 0.02", "C 3.08 2.51 -0.04", "C -4.29 -0.38 0.04", "C -4.31 -1.79 -0.01", "C -3.08 -2.51 -0.01", "C -3.03 0.28 0.16", "N -1.89 -0.44 0.29", "C -2.99 1.73 0.16", "C -0.63 -3.92 0.00", "C -1.88 -1.80 0.14", "C -0.62 -2.53 0.14"], "top_of_the_path": ["Sr 0.00 0.00 0.00", "C -1.79 2.51 -0.37", "N -0.65 1.98 -0.87", "C -1.83 3.93 -0.25", "C 1.83 -3.93 0.25", "N 0.65 -1.98 0.87", "C 1.79 -2.51 0.37", "N 2.04 0.43 -0.87", "C 3.06 -0.29 -0.37", "C 0.61 2.56 -0.75", "C 1.91 1.80 -0.75", "C -0.61 4.64 -0.32", "C 0.64 3.94 -0.46", "C 2.98 -1.72 0.00", "C 4.32 0.38 -0.25", "C 3.09 2.52 -0.46", "C -4.32 -0.38 0.25", "C -4.32 -1.79 0.32", "C -3.09 -2.52 0.47", "C -3.06 0.29 0.37", "N -2.04 -0.43 0.87", "C -2.98 1.72 0.00", "C -0.64 -3.94 0.46", "C -1.91 -1.80 0.76", "C -0.61 -2.56 0.76"]}, "run_times": ["relaxation with r²SCAN+rVV10 in our DFT code (2 atoms): 4 s on 8 vCPUs (AMD EPYC).", "starting structures, relaxed by the learned potential PET-MAD-S 1.6 (70 atoms): 80 s on 4 vCPUs (AMD EPYC).", "r²SCAN+rVV10 relaxations in our DFT code, with searches for lower electronic states, 7 runs (70 to 71 atoms): 123 to 230 s each on 16 vCPUs (AMD EPYC).", "a search for resting places and paths, by the learned potential PET-MAD-S 1.6 (71 atoms): 279 s on 8 vCPUs (Intel Xeon).", "r²SCAN+rVV10 climbing elastic band in our DFT code, with a search for lower electronic states at its top (71 atoms): 306 s on 16 vCPUs (AMD EPYC).", "single points in our DFT code, with searches for lower electronic states, by r²SCAN+rVV10, rev-vdW-DF2, RPBE, 4 runs (1 to 71 atoms): 69 to 377 s each on 16 vCPUs (AMD EPYC).", "HSE06+rVV10 single point in our DFT code, started from r²SCAN+rVV10's, with searches for lower electronic states, 4 runs (1 to 71 atoms): 14 to 43 s each on one H200.", "single points in our DFT code, with searches for lower electronic states, by r²SCAN+rVV10 (70 atoms): 154 s on 16 vCPUs (AMD EPYC).", "r²SCAN+rVV10 relaxation of the solid metal in our DFT code (1 atoms): 63 s on 8 vCPUs (AMD EPYC)."]}